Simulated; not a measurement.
{"material": "amorphous Si₁₆Sb₁₀Te₅₇Se₁₇", "family": "selector and phase-change alloys", "design": {"base": "Te", "second": "Se", "second_percent": 17, "third": "Si", "third_percent": 16, "fourth": "Sb", "fourth_percent": 10}, "nominal_atomic_percent": {"Sb": 10.0, "Se": 17.0, "Si": 16.0, "Te": 57.0}, "method": "One cell of this glass, which learned potentials quenched from the melt and DFT then relaxed. One cell's values scatter about the glass's. The melts were cooled under a load, which was chosen to bring six trial glasses near their measured densities. So fast a quench leaves more disorder than a real glass has, and the composition may really crystallise or unmix. The cells were relaxed in r²SCAN+rVV10 at one k-point, without spin, first by VASP and then more tightly by our DFT code, which moved this cell's atoms by up to 0.10 Å. The density, the neighbours, the spectrum and HSE06's levels are our DFT code's, of the cells as it left them. The moduli, the formation energy and any dielectric constant are VASP's, of the cells as VASP had left them. A cell counts as relaxed if no force is over 0.15 eV/Å. A learned potential proposes how the ions follow a strain or a field, and directions in which it slides are pinned. That can leave one cell's modulus a fifth too high. The moduli are Voigt's averages, an upper bound. Neighbours are counted within 0.4 Å of the sum of their covalent radii but not across four-membered rings, and their means are over the atoms. The mean bond length averages each kind of bond's median. The formation energy is from the elements' crystals and molecules, whose runs had their own cutoff and k-meshes, with no correction. The electrons' responses are plain r²SCAN's. The spectrum is our DFT code's, of independent electrons on a 2×2×2 mesh, with the empty bands raised by HSE06's shift. Tauc's line is fitted where α is 100,000 to 400,000 per cm. The index is at 1550 nm, from that spectrum alone. The index leaves out the defects' absorption, below the Tauc gap or under 0.25 eV in r²SCAN. From that cut up to the foot of the range of Tauc's fit, or to 0.2 eV above the cut if that is higher, ε₂ is capped by a curve of Tauc's form, (1 − cut/E)², which is scaled to meet the spectrum there, so that ε₂ falls to zero with no step. That shape is a choice. The cut, and the share of ε₂ that the cap keeps, are the whole glass's. A nearly gapless cell's index can be a fifth from the others'. In plain r²SCAN this cell's gap is 0.45 eV at Γ, but 0.39 eV on the spectrum's mesh, so a gap at Γ overstates its band gap.", "check_against_measurements": {"summary": "Against measurements on chalcogenide films and glasses, this method's mean error, and its root-mean-square error in a change, were: density 3% low and 4% (32 cases, and 1 with no value); Young's modulus 14% low and 20% (32 cases); index 7% high and 11% (18 cases); dielectric constant κ 4% high and 24% (8 cases, and 2 with no value); Tauc gap 22% low and 29% (27 cases). Over amorphous materials of all sorts, they were 1% high and 2% for 50 bond lengths, and 1% high and 13% for 53 coordination numbers. Between like materials the Tauc gap did no better than predicting no change. There were too few cases to judge dielectric constant κ. No formation energy or thermal conductivity was compared. The check didn't have the cap on the spectrum, or our DFT code's relaxation, spectra and levels, so the errors with those are untested.", "properties": {"density": {"bar": "met", "least_change_taken_as_resolved": "10%"}, "Young's modulus": {"bar": "missed, with an error in a change of 20%, against a bar of 13% and 44% for predicting no change", "least_change_taken_as_resolved": "22%"}, "refractive index": {"bar": "missed, with an error in a change of 11%, against a bar of 3.5% and 22% for predicting no change", "least_change_taken_as_resolved": "13%"}, "mean bond length": {"bar": "missed, with an error in a change of 2.7% among films, against a bar of 2% and 22% for predicting no change", "least_change_taken_as_resolved": "4%"}, "mean coordination number": {"bar": "missed, with an error in a change of 13% (15% among films), against a bar of 10% and 69% for predicting no change", "least_change_taken_as_resolved": "17%"}}, "failed": {"Tauc gap, between like materials": "an error in a change of 29%, against a bar of 9% and 24% for predicting no change"}}, "atoms_in_the_cell": {"Sb": 10, "Se": 17, "Si": 16, "Te": 57}, "density_g_per_cm3": 4.896, "youngs_modulus_gpa": null, "mean_coordination": 2.46, "mean_bond_length_angstrom": 2.614, "formation_energy_ev_per_atom": -0.054, "refractive_index": 3.398, "tauc_gap_ev": 0.886, "bulk_modulus_gpa": null, "shear_modulus_gpa": null, "hse06_gap_between_levels_at_gamma_ev": 0.691, "failures": ["It gave no response to a field. The electrons didn't reach self-consistency."], "structure_from_the_learned_potential": {"cubic_cell_side_angstrom": 15.091, "positions_angstrom": {"Sb": [[9.2, 7.148, 3.432], [3.197, 12.571, 3.433], [12.674, 13.152, 11.918], [6.179, 12.611, 5.091], [3.743, 3.989, 6.492], [9.384, 8.129, 9.092], [5.861, 8.511, 1.042], [13.844, 12.481, 4.814], [8.052, 6.033, 13.701], [4.216, 14.616, 11.116]], "Se": [[9.604, 10.097, 10.811], [0.62, 3.296, 4.053], [1.51, 5.149, 0.722], [12.246, 12.79, 6.841], [8.688, 8.594, 14.142], [14.487, 9.278, 0.973], [12.976, 13.442, 0.649], [10.966, 1.151, 1.37], [12.989, 10.578, 9.739], [11.563, 10.475, 14.014], [0.923, 12.595, 2.135], [13.284, 14.962, 4.047], [5.864, 10.134, 12.433], [13.478, 6.328, 4.296], [5.024, 2.944, 12.28], [4.512, 3.115, 0.961], [13.083, 4.056, 1.149]], "Si": [[1.288, 10.448, 1.411], [5.739, 2.206, 14.349], [11.866, 14.405, 2.397], [5.269, 7.917, 12.101], [12.124, 5.509, 2.632], [0.11, 3.685, 1.835], [10.38, 9.004, 12.672], [7.939, 14.813, 12.902], [11.455, 14.818, 14.722], [14.273, 4.504, 5.412], [2.44, 3.208, 15.047], [2.776, 2.781, 12.744], [11.746, 7.161, 12.057], [4.686, 10.425, 10.486], [12.412, 10.608, 7.474], [13.791, 9.932, 13.932]], "Te": [[8.576, 13.107, 6.512], [3.804, 1.189, 8.818], [0.008, 1.42, 9.568], [4.676, 6.573, 14.091], [10.824, 5.108, 13.132], [6.504, 9.775, 5.214], [5.986, 4.215, 4.81], [10.234, 9.595, 6.774], [7.213, 6.067, 1.762], [14.156, 9.351, 6.139], [7.349, 13.42, 10.868], [0.716, 1.518, 0.692], [2.156, 9.361, 3.541], [3.468, 0.219, 2.732], [4.952, 4.925, 8.852], [12.631, 0.733, 12.775], [9.976, 13.502, 9.908], [4.04, 7.419, 2.896], [8.059, 2.886, 14.894], [1.894, 0.402, 12.534], [2.944, 10.611, 14.618], [7.115, 6.596, 10.998], [12.544, 2.919, 6.384], [6.862, 2.9, 8.849], [9.192, 4.348, 9.259], [9.907, 1.144, 9.407], [4.854, 11.582, 1.309], [7.863, 0.768, 3.307], [8.717, 0.732, 5.994], [0.399, 5.397, 7.457], [14.31, 4.092, 12.112], [9.804, 4.68, 6.455], [3.446, 8.215, 10.337], [5.831, 14.776, 14.357], [1.172, 10.527, 7.492], [14.158, 7.764, 12.663], [6.384, 10.618, 8.641], [11.942, 10.95, 3.351], [2.64, 14.891, 6.795], [13.191, 3.568, 9.516], [7.934, 9.863, 2.862], [10.106, 4.245, 3.436], [4.479, 12.368, 7.338], [11.903, 6.86, 9.54], [0.208, 9.363, 9.86], [10.01, 12.887, 3.104], [13.99, 13.9, 9.555], [8.887, 1.967, 12.22], [2.861, 12.196, 10.479], [7.395, 6.229, 6.052], [15.014, 1.117, 6.802], [5.373, 0.716, 4.646], [15.064, 11.926, 13.159], [1.804, 4.514, 11.189], [11.263, 7.515, 1.451], [2.556, 6.502, 6.109], [9.497, 13.317, 14.189]]}}, "structure_relaxed_by_dft": {"cubic_cell_side_angstrom": 15.165, "positions_angstrom": {"Sb": [[9.152, 7.135, 3.471], [3.238, 12.417, 3.408], [12.944, 13.166, 11.704], [6.256, 12.698, 5.04], [3.746, 4.044, 6.74], [9.317, 8.339, 9.185], [5.853, 8.482, 1.077], [13.781, 12.792, 4.925], [8.055, 6.15, 13.81], [4.096, 14.739, 11.216]], "Se": [[9.73, 10.223, 10.946], [0.839, 3.634, 4.007], [1.525, 5.273, 0.588], [12.285, 13.004, 7.071], [8.69, 8.709, 14.254], [14.453, 9.247, 0.976], [12.934, 13.393, 0.658], [10.829, 1.017, 1.099], [13.132, 10.541, 9.774], [11.625, 10.495, 14.155], [0.903, 12.469, 2.228], [13.017, 0.015, 4.05], [5.876, 10.165, 12.527], [13.496, 6.496, 4.266], [5.074, 2.819, 12.33], [4.504, 3.098, 0.953], [13.15, 4.104, 1.243]], "Si": [[1.219, 10.297, 1.519], [5.749, 2.185, 14.438], [11.806, 14.498, 2.298], [5.31, 7.951, 12.146], [12.128, 5.568, 2.68], [0.16, 3.86, 1.811], [10.406, 9.066, 12.799], [7.964, 14.863, 12.911], [11.51, 14.734, 14.604], [14.48, 4.746, 5.334], [2.45, 3.292, 15.072], [2.821, 2.827, 12.782], [11.723, 7.201, 12.159], [4.816, 10.498, 10.512], [12.524, 10.764, 7.553], [13.833, 9.944, 14.001]], "Te": [[8.918, 13.285, 6.143], [3.742, 1.15, 8.841], [0.182, 1.436, 9.582], [4.704, 6.537, 14.078], [10.805, 5.178, 13.28], [6.612, 9.919, 5.261], [5.986, 4.199, 5.087], [10.318, 9.786, 6.884], [7.119, 6.001, 1.875], [14.283, 9.644, 6.076], [7.106, 13.554, 10.889], [0.707, 1.657, 0.716], [2.114, 9.186, 3.602], [3.489, 0.028, 2.749], [5.029, 4.748, 9.134], [12.824, 0.622, 12.776], [9.454, 13.488, 9.353], [4.219, 7.377, 3.026], [8.058, 3.008, 14.912], [1.767, 0.514, 12.613], [2.791, 10.318, 14.736], [7.226, 6.662, 11.084], [12.844, 3.032, 6.278], [6.996, 2.72, 9.041], [9.269, 4.309, 9.497], [9.904, 1.04, 9.328], [4.733, 11.532, 1.127], [7.661, 0.858, 3.379], [8.897, 0.912, 5.843], [0.365, 5.694, 7.424], [14.519, 4.155, 12.248], [9.751, 4.649, 6.726], [3.572, 8.292, 10.297], [6.001, 14.827, 14.555], [1.263, 10.62, 7.55], [14.159, 7.788, 12.695], [6.563, 10.625, 8.701], [12.003, 11.059, 3.513], [2.706, 14.721, 6.849], [13.31, 3.44, 9.874], [7.909, 9.852, 2.82], [10.173, 4.254, 3.509], [4.686, 12.546, 7.379], [11.751, 6.84, 9.653], [0.294, 9.364, 9.813], [9.986, 12.842, 3.019], [14.73, 13.867, 9.63], [8.947, 1.976, 12.426], [2.934, 12.251, 10.488], [7.478, 6.179, 6.285], [15.068, 1.387, 6.752], [5.173, 0.739, 4.777], [15.103, 11.965, 13.202], [1.913, 4.56, 11.186], [11.219, 7.598, 1.553], [2.71, 6.63, 6.366], [9.661, 13.202, 13.749]]}}, "structure_as_vasp_had_left_it": {"cubic_cell_side_angstrom": 15.163, "positions_angstrom": {"Sb": [[9.18, 7.139, 3.455], [3.224, 12.477, 3.416], [12.926, 13.153, 11.699], [6.249, 12.689, 5.032], [3.748, 4.058, 6.703], [9.295, 8.337, 9.197], [5.838, 8.485, 1.094], [13.786, 12.77, 4.913], [8.039, 6.128, 13.808], [4.104, 14.739, 11.219]], "Se": [[9.719, 10.22, 10.963], [0.843, 3.601, 4.027], [1.524, 5.261, 0.606], [12.288, 12.999, 7.065], [8.685, 8.689, 14.265], [14.475, 9.253, 0.977], [12.915, 13.38, 0.656], [10.821, 1.014, 1.099], [13.112, 10.532, 9.775], [11.616, 10.483, 14.167], [0.889, 12.505, 2.213], [13.029, 0.009, 4.043], [5.872, 10.168, 12.527], [13.506, 6.469, 4.273], [5.071, 2.823, 12.319], [4.52, 3.12, 0.944], [13.16, 4.059, 1.261]], "Si": [[1.228, 10.337, 1.506], [5.752, 2.188, 14.426], [11.803, 14.497, 2.299], [5.301, 7.955, 12.15], [12.144, 5.545, 2.679], [0.173, 3.834, 1.829], [10.397, 9.053, 12.809], [7.953, 14.856, 12.899], [11.496, 14.726, 14.599], [14.481, 4.72, 5.351], [2.459, 3.29, 15.073], [2.819, 2.829, 12.783], [11.714, 7.19, 12.163], [4.811, 10.492, 10.51], [12.514, 10.757, 7.553], [13.827, 9.937, 14.005]], "Te": [[8.933, 13.285, 6.135], [3.746, 1.172, 8.851], [0.179, 1.433, 9.585], [4.701, 6.535, 14.081], [10.805, 5.16, 13.282], [6.612, 9.898, 5.275], [5.979, 4.28, 5.032], [10.305, 9.786, 6.882], [7.156, 6.01, 1.834], [14.274, 9.631, 6.079], [7.095, 13.547, 10.874], [0.733, 1.633, 0.722], [2.115, 9.241, 3.607], [3.49, 0.095, 2.778], [5.025, 4.78, 9.1], [12.811, 0.62, 12.772], [9.454, 13.486, 9.338], [4.167, 7.396, 3.038], [8.067, 2.999, 14.897], [1.766, 0.513, 12.62], [2.817, 10.369, 14.734], [7.204, 6.667, 11.065], [12.841, 3.011, 6.302], [6.974, 2.734, 9.013], [9.261, 4.311, 9.481], [9.905, 1.05, 9.311], [4.754, 11.552, 1.169], [7.69, 0.851, 3.368], [8.901, 0.927, 5.857], [0.362, 5.671, 7.444], [14.509, 4.149, 12.256], [9.766, 4.625, 6.698], [3.547, 8.293, 10.312], [5.992, 14.827, 14.552], [1.259, 10.615, 7.557], [14.152, 7.777, 12.702], [6.558, 10.595, 8.694], [11.988, 11.046, 3.505], [2.736, 14.732, 6.844], [13.303, 3.456, 9.862], [7.912, 9.848, 2.826], [10.17, 4.243, 3.494], [4.679, 12.533, 7.378], [11.745, 6.831, 9.654], [0.287, 9.359, 9.826], [9.97, 12.848, 3.028], [14.728, 13.856, 9.632], [8.937, 1.968, 12.391], [2.929, 12.249, 10.483], [7.51, 6.2, 6.269], [15.08, 1.362, 6.753], [5.223, 0.711, 4.811], [15.093, 11.96, 13.203], [1.905, 4.568, 11.196], [11.265, 7.584, 1.541], [2.685, 6.645, 6.358], [9.646, 13.191, 13.747]]}}, "notes_on_the_results": {"why_null": "Values of youngs_modulus_gpa, bulk_modulus_gpa and shear_modulus_gpa that aren't known to be sound are left out."}, "run_times": ["melt and quench on a learned NEP in LAMMPS, and an anneal on PET-MAD-S 1.6, 6 runs (100 atoms): 1,030 to 1,109 s each on 4 vCPUs (AMD EPYC).", "r²SCAN+rVV10 relaxation in our DFT code, 6 runs (100 atoms): 126 to 513 s each on 8 vCPUs (AMD EPYC, Intel Xeon).", "r²SCAN optical spectrum and HSE06 levels in our DFT code, 6 runs (100 atoms): 163 to 305 s each on 16 vCPUs (AMD EPYC, Intel Xeon)."]}